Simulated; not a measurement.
{"formula": "CrPt4CuGa2", "space_group": "P4/mmm", "property": "Bader charges", "method": {"name": "r²SCAN, with Bader's analysis of the density", "program": "our DFT code", "known_error": "In our tests on over 100 crystals, our DFT code's and VASP's mean charges of an element differed by 0.01 e in the median, and by about 0.3 e at most, in perchlorates, where our DFT code's match a calculation with all the electrons."}, "notes": ["Sites are numbered by element in the order of the structure's list, and are given only where an element's atoms differ by 0.05 e or more.", "A Bader charge is not an oxidation state: in a salt it's usually smaller, and in an alloy it also counts how the atoms share the space.", "Our own script averages the atoms' charges, and gives any maximum of the density on a bond between two like atoms of a non-metal or metalloid to those atoms.", "Electrons between the atoms, as in an electride, count as an atom's unless the density has a maximum there.", "The values leave out spin–orbit coupling.", "The remaining notes are on the crystal's structure and ground state.", "r²SCAN puts the magnetic metals Cr, Fe and Co too low in energy beside many of their compounds, so one that has been made can seem unstable, most of all where that element is among its competing phases.", "r²SCAN can give a metal moments that are too large, or that the real one lacks, and can choose the wrong order."], "caution": "The crystal's structure or ground state is in some doubt; see the notes after the results.", "structure": {"cell": {"a": 3.99, "c": 7.19}, "sites": [["Cr", "1a", 0, 0, 0], ["Pt", "4i", 0, 0.5, 0.2534], ["Cu", "1d", 0.5, 0.5, 0.5], ["Ga", "1b", 0, 0, 0.5], ["Ga", "1c", 0.5, 0.5, 0]], "relaxed_in": "r²SCAN", "starting_structure": "a calculated one from the Open Quantum Materials Database"}, "values": {"mean_charges_e": {"Cr": 1.04, "Pt": -0.75, "Cu": 0.34, "Ga": 0.8}, "charges_of_unlike_sites_e": {"Ga1": 0.83, "Ga2": 0.77}, "mean_basin_volumes_Å3": {"Cr": 9.8, "Pt": 18.2, "Cu": 10.3, "Ga": 10.8}}, "ground_state": {"method": "r²SCAN", "program": "our DFT code", "energy_above_hull_meV_per_atom": 33, "magnetic_order": "antiferromagnetic"}, "notes_on_the_results": {"notes": ["The remaining notes are on the crystal's structure and ground state.", "In its magnetic order, a distortion strains the crystal by up to 0.2%, which is averaged out in the structure that is given."]}, "run_times": {"this_property": ["Our DFT code, r²SCAN single point with Bader charges (16 atoms, 400 k-points, spin-polarised): 39 s on 16 vCPUs (AMD EPYC)."]}}